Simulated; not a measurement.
{"formula": "Sc2Rh2Zn", "space_group": "Immm", "property": "orbital make-up of the electronic states", "method": {"name": "r²SCAN, with Löwdin's projections of the states", "program": "our DFT code", "known_error": "In our tests on 61 crystals, our DFT code and VASP agreed within 0.05 eV on a centre and 1 point on a share nine times in ten, but another choice of orbitals often changes a share by 10 to 60% of itself, and typically moves a centre by 0.1 eV, or by 0.3 for an early metal's d and 0.7 for a metal's p."}, "notes": ["Our DFT code projects the states on free atoms' orbitals, made orthogonal by Löwdin's method, and our own script averages over energy, so counts and shares are approximate.", "A shell's centre is the mean energy of the middle 80% of its filled states, over all its element's atoms, and its marks are the means around their 10% and 90% points. Its count includes its share of the bonds, so a formally empty shell has one too.", "In our tests against measurement (in arXiv:1505.05245 and arXiv:2007.11150), r²SCAN put the d states of Zn and Cd 1.6 to 3.2 eV too high.", "Energies are from the Fermi level, and states are counted down to −12 eV, or −17 for Sc 3d and Zn 3d. A shell may have gaps between its marks, so its centre is a mean and needn't be a level. Weight in a distant band can pull a mark far out, and the centre too.", "Densities of states are of both spins, and are converged to about 5%, except beside narrow peaks and in dips. Those at the Fermi level are averaged over about 0.1 eV, so beside a steep edge they take in its tail.", "The rest of the states lies in shells that aren't named, such as most elements' outer s, or in no orbital, as between the atoms. Most metals' empty p shells aren't projected on, so their neighbours' counts and shares take in part of that weight.", "The d shell of Sc is wide enough to take in part of the neighbours' states, so its weight in the filled states and at the Fermi level can be too high."], "values": {"filled_shells": {"Sc 3d": {"electrons_per_atom": 1.8, "centre_eV": -2.32, "lower_mark_eV": -4.3, "upper_mark_eV": -0.4}, "Rh 4d": {"electrons_per_atom": 8.6, "centre_eV": -2.6, "lower_mark_eV": -3.9, "upper_mark_eV": -1.3}, "Zn 3d": {"electrons_per_atom": 9.9, "centre_eV": -7.25, "lower_mark_eV": -7.4, "upper_mark_eV": -7.0}}, "states_at_the_fermi_level_per_eV_per_atom": 0.52, "mean_states_per_eV_per_atom_in_ranges_from_the_fermi_level": {"−1.5 to 0 eV": 0.56, "−0.3 to 0 eV": 0.48, "0 to 0.3 eV": 0.49, "0 to 1.5 eV": 0.71}, "shares_at_the_fermi_level_percent": {"Sc 3d": 45, "Rh 4d": 22, "Zn 3d": 1, "the rest": 33}, "states_at_the_fermi_level_per_eV_per_atom_of_its_element": {"Sc 3d": 0.59, "Rh 4d": 0.28, "Zn 3d": 0.014}}, "structure": {"cell": {"a": 4.048, "b": 5.667, "c": 7.527}, "sites": [["Sc", "4i", 0, 0, 0.2965], ["Rh", "4g", 0, 0.2663, 0], ["Zn", "2b", 0, 0.5, 0.5]], "relaxed_in": "r²SCAN", "starting_structure": "a calculated one from the Alexandria database"}, "ground_state": {"method": "r²SCAN", "program": "our DFT code", "energy_above_hull_meV_per_atom": 95, "magnetic_order": "none"}, "notes_on_the_results": {"notes": ["Within 1.5 eV of the Fermi level the density of states, per eV and atom and averaged over about 0.1 eV, is highest (0.98) at the lower end of that range. Within 1.5 eV of the Fermi level it is lowest (0.41) at −0.65 eV."]}, "run_times": {"this_property": ["Our DFT code, r²SCAN single point with density of states (5 atoms, 11×11×11 k-mesh, 20×20×20 k-mesh for the density of states): 37 s on 16 vCPUs (Intel Xeon)."]}}